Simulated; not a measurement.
{"formula": "Zr2Pt2AlSb", "space_group": "I-42d", "property": "infrared spectrum", "method": {"name": "r²SCAN, from the harmonic vibrations at Γ and the Born charges", "program": "dft", "known_error": "In our tests of r²SCAN on 200 measured infrared and Raman lines of 41 crystals, half of the frequencies were within 1.6% and nine in ten within 7%, soft ones worst, but no intensity was compared with a measurement."}, "notes": ["By symmetry, the optical modes are 2A1 + 4B1, seen in Raman spectra alone; 4B2 + 10E, seen in both Raman and infrared spectra; and 3A2, seen in neither.", "Only a few kinds of bond are examined in naming a mode's motion, so it may also stretch others.", "The lines are at their harmonic, transverse frequencies. Stability away from Γ wasn't calculated. Intensities are areas, averaged over directions and for a mole of the formula as it's written. A relative one has the largest as 100, and is null where symmetry forbids the line. Brackets give the direction of the field that is absorbed. Only the main shares of the kinetic energy are given.", "The values leave out spin–orbit coupling.", "The remaining notes are on the crystal's structure and ground state.", "In an intermetallic compound, boride, carbide or silicide of a transition metal, the gap in r²SCAN can be too wide as well as too narrow.", "With spin–orbit coupling a gap in r²SCAN is usually too narrow, so it needn't be nearer the real one than the gap without."], "structure": {"cell": {"a": 6.3, "c": 12.602}, "sites": [["Zr", "8c", 0, 0, 0.2459], ["Pt", "8d", 0.2382, 0.25, 0.125], ["Al", "4a", 0, 0, 0], ["Sb", "4b", 0, 0, 0.5]], "relaxed_in": "r²SCAN", "starting_structure": "a calculated one from the Open Quantum Materials Database"}, "values": {"infrared_active_lines": 14, "strongest_line_cm-1": 183, "its_intensity_km_per_mol": 517, "total_intensity_km_per_mol": 1205, "highest_polar_longitudinal_frequency_cm-1": 301, "lines": [{"frequency_cm-1": 98, "symmetry": "E (⊥ c)", "relative_intensity": 1, "raman_active": true, "kinetic_energy": "Pt 79%"}, {"frequency_cm-1": 102, "symmetry": "E (⊥ c)", "relative_intensity": 0, "raman_active": true, "kinetic_energy": "Pt 86%"}, {"frequency_cm-1": 109, "symmetry": "B1", "relative_intensity": null, "raman_active": true, "kinetic_energy": "Sb 46%, Pt 38%, Zr 16%"}, {"frequency_cm-1": 114, "symmetry": "A2", "relative_intensity": null, "raman_active": false, "kinetic_energy": "Pt 96%"}, {"frequency_cm-1": 114, "symmetry": "A1", "relative_intensity": null, "raman_active": true, "kinetic_energy": "Pt 95%"}, {"frequency_cm-1": 119, "symmetry": "B2 (∥ c)", "relative_intensity": 5, "raman_active": true, "kinetic_energy": "Pt 80%, Sb 19%"}, {"frequency_cm-1": 122, "symmetry": "E (⊥ c)", "relative_intensity": 0, "raman_active": true, "kinetic_energy": "Sb 48%, Zr 35%, Pt 15%", "motion": "stretches Pt–Sb"}, {"frequency_cm-1": 136, "symmetry": "A2", "relative_intensity": null, "raman_active": false, "kinetic_energy": "Pt 96%"}, {"frequency_cm-1": 139, "symmetry": "E (⊥ c)", "relative_intensity": 2, "raman_active": true, "kinetic_energy": "Sb 63%, Zr 29%", "motion": "stretches Pt–Sb"}, {"frequency_cm-1": 145, "symmetry": "B1", "relative_intensity": null, "raman_active": true, "kinetic_energy": "Pt 60%, Sb 19%, Zr 18%", "motion": "stretches Pt–Sb"}, {"frequency_cm-1": 162, "symmetry": "B2 (∥ c)", "relative_intensity": 2, "raman_active": true, "kinetic_energy": "Sb 63%, Pt 34%", "motion": "stretches Pt–Sb"}, {"frequency_cm-1": 163, "symmetry": "E (⊥ c)", "relative_intensity": 2, "raman_active": true, "kinetic_energy": "Zr 71%, Al 19%"}, {"frequency_cm-1": 183, "symmetry": "E (⊥ c)", "relative_intensity": 100, "raman_active": true, "kinetic_energy": "Zr 42%, Pt 38%"}, {"frequency_cm-1": 192, "symmetry": "B1", "relative_intensity": null, "raman_active": true, "kinetic_energy": "Zr 49%, Sb 35%"}, {"frequency_cm-1": 194, "symmetry": "B2 (∥ c)", "relative_intensity": 60, "raman_active": true, "kinetic_energy": "Zr 63%, Pt 31%"}, {"frequency_cm-1": 202, "symmetry": "A1", "relative_intensity": null, "raman_active": true, "kinetic_energy": "Zr 95%"}, {"frequency_cm-1": 204, "symmetry": "A2", "relative_intensity": null, "raman_active": false, "kinetic_energy": "Zr 92%"}, {"frequency_cm-1": 214, "symmetry": "E (⊥ c)", "relative_intensity": 19, "raman_active": true, "kinetic_energy": "Zr 72%, Sb 16%"}, {"frequency_cm-1": 227, "symmetry": "E (⊥ c)", "relative_intensity": 6, "raman_active": true, "kinetic_energy": "Zr 69%, Sb 22%"}, {"frequency_cm-1": 281, "symmetry": "E (⊥ c)", "relative_intensity": 12, "raman_active": true, "kinetic_energy": "Al 83%, Zr 15%"}, {"frequency_cm-1": 281, "symmetry": "B2 (∥ c)", "relative_intensity": 6, "raman_active": true, "kinetic_energy": "Al 91%"}, {"frequency_cm-1": 298, "symmetry": "E (⊥ c)", "relative_intensity": 17, "raman_active": true, "kinetic_energy": "Al 74%, Zr 24%"}, {"frequency_cm-1": 307, "symmetry": "B1", "relative_intensity": null, "raman_active": true, "kinetic_energy": "Al 81%, Zr 18%"}]}, "ground_state": {"method": "r²SCAN", "program": "dft", "energy_above_hull_meV_per_atom": 0, "magnetic_order": "none"}, "notes_on_the_results": {"notes": ["The Born charges, as means over directions and each element's atoms, are 2.61 for Zr, −3.87 for Pt, 1.61 for Al and 0.92 for Sb. A line's dipole needn't follow from the mean Born charges, since their principal values run from 2.10 to 3.13 for Zr."]}, "run_times": {"this_property": ["r²SCAN DFPT Γ-point phonons, permittivity and Born charges with their ground state (12 atoms, 5×5×5 k-mesh, further k-points of its own for the field's response): 52 s on 16 vCPUs (AMD EPYC)."]}}